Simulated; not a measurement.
{"formula": "NiTcO5", "space_group": "C2/c", "property": "refractive index and optical absorption", "method": {"name": "r²SCAN+U by independent particles, moved to HSE06's gap, without excitons, local fields, phonons or spin–orbit coupling", "program": "dft", "known_error": "We have no test on magnets, and in our tests on 54 other crystals with direct gaps over 1.2 eV, it missed the refractive index measured below the gap by 3% on average."}, "notes": ["The onsets share the error of HSE06's gap. In our tests on 44 magnetic insulators of 3d metals, HSE06 missed the measured gap, mostly an edge of absorption, by 0.7 eV on average, and was usually too wide.", "The remaining notes are on the crystal's structure and ground state.", "In our tests on oxides, the gap in r²SCAN with a U missed measured ones by 0.5 eV on average, and was about as often too wide as too narrow.", "r²SCAN+U can choose the wrong magnetic order, or give one to a crystal that really has none."], "caution": "Some of these results are doubtful; see the notes after them.", "structure": {"cell": {"a": 6.93, "b": 9.024, "c": 7.183, "beta": 111.94}, "sites": [["Ni", "4a", 0, 0, 0], ["Tc", "4e", 0, 0.3261, 0.25], ["O", "4e", 0, 0.9296, 0.25], ["O", "8f", 0.1032, 0.2133, 0.1204], ["O", "8f", 0.1929, 0.4342, 0.4168]], "relaxed_in": "r²SCAN+U (U = 2.4 eV on Ni)", "starting_structure": "a calculated one from the Alexandria database"}, "values": {"refractive_index_at_long_wavelengths": 2.07, "electronic_permittivity": 4.27, "refractive_index_at_589_nm": 2.18, "refractive_index_at_589_nm_by_polarisation": {"at 9° from a": 2.12, "along b": 2.18, "nearly perpendicular to the ab plane": 2.22}, "birefringence_at_long_wavelengths": 0.073, "birefringence_at_589_nm": 0.094, "abbe_number": null, "onset_of_direct_absorption_at_1_per_μm_eV": 2.87, "onset_above_band_gap_eV": 0.62, "onset_of_direct_absorption_at_10_per_μm_eV": 3.41, "direct_absorption_at_589_nm_per_μm": 0, "efficiency_of_an_ideal_solar_cell_0.5_μm_thick_by_direct_absorption_percent": 7.4}, "ground_state": {"method": "r²SCAN+U", "program": "dft", "energy_above_hull_meV_per_atom": 175, "magnetic_order": "antiferromagnetic"}, "notes_on_the_results": {"notes": ["Every transition is moved up by 1.39 eV, which makes the least direct gap 2.27 eV, as in HSE06. That is also its band gap, to within 0.02 eV.", "The transition across r²SCAN+U's least direct gap is forbidden or nearly so: its Kane energy 2|p|²/m is under 0.01 eV. No transition at that point up to 3.0 eV higher has a mean Kane energy of 1 eV.", "Direct absorption that is under 1 per μm, but can still matter in a thick piece, begins at the least direct gap of 2.27 eV.", "Some polarisation reaches 1 per μm at 2.27 eV, but from 2.38 to 2.85 eV none does, and only at 2.97 eV do they all. The first polarisation lies at 23° from c and the last nearly perpendicular to the ab plane, 40° apart. In between, the strongest absorption falls back to 0.15 per μm, at 2.78 eV.", "Up to 9 eV, the mean ε₂, smoothed by 0.1 eV, has peaks of 1.5 at 3.9 eV, 7.4 at 5.4 eV and 4.5 at 8.2 eV.", "The mean index rises by 0.0931 from 656 to 486 nm, for an Abbe number of 12.6, which doesn't count, since the crystal absorbs at or near those wavelengths.", "Sunlight (AM1.5G) offers 9.7 mA/cm² above the band gap of 2.25 eV, of which a film 500 nm thick on a mirror, with no reflection at its front, absorbs 4.2. With only the radiative loss of a perfect absorber with that gap, a film's efficiency would be 7.4%. That is as uncertain as the absorption near the edge.", "The shift exceeds the gap that it corrects, so the strength of the absorption near the edge is uncertain. Where that absorption is strong, the index is uncertain too, even at long wavelengths. In a magnet one shift for all transitions is crude, and those within an ion's own shell, which colour many such crystals, are missing.", "A weaker band lies below the main absorption, and the onset at 1 per μm may be either's."]}, "run_times": {"this_property": ["HSE06 single point with band energies (28 atoms, 20 k-points, bands at 6 k-points, spin-polarised): 87 s on 16 vCPUs (Intel Xeon).", "r²SCAN+U single point with independent-particle optics (28 atoms, 96 k-points, 254 bands, k·p interpolation between the k-points, spin-polarised): 4.1 min on 16 vCPUs (Intel Xeon).", "r²SCAN+U single point with independent-particle optics (28 atoms, 96 k-points, 1 k-point for the optics, 77 empty bands, spin-polarised): 1.9 min on 16 vCPUs (Intel Xeon).", "Together these used 2.0 vCPU-hours."]}}